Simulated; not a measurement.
{"formula": "Ni4B3", "space_group": "C2/c", "property": "lattice thermal conductivity", "of": {"temperature_K": 600}, "method": {"name": "the phonons' Boltzmann equation with three-phonon, four-phonon and isotope scattering but none by electrons, and wave-like tunnelling between branches, on forces from r²SCAN", "program": "The DFT code, phono3py 4.13 and FourPhonon 1.3, with our own scripts for the force constants", "known_error": "In our test on six metals, against the lattice's part in published calculations that have the electrons' scattering, three came within 15% and three were about 2 to 4 times too high, and four carbides and nitrides that we checked for their high values were 4 to 9 times too high."}, "notes": ["The conductivity is a mean over directions, for the perfect lattice as it is at 0 K, whether or not that survives to this temperature.", "The force constants were fitted to the forces in 100 randomly displaced supercells, without the long-range forces of Born charges, which need a gap.", "In r²SCAN the crystal has no gap, or one of under 0.1 eV. Heat that electrons carry, which is most of a good metal's, is left out, and so is their scattering of phonons. In our test, InAs, InSb and black phosphorus, whose calculated gaps are under 0.1 eV, came within 13% of their measured conductivities. Cu, TiC and θ-TaN came within 15% of the lattice's part in published calculations that have that scattering, but W was 4 times as high. Al was about 2 to 3.5 times as high as published even without it. TiN, HfN, TaC and NbC, which were checked for their high values, were 4 to 9 times as high as published lattice parts.", "The strongest bonds set the cubic forces' share, which says little of a loosely held atom.", "The carriers' medians are weighted by the heat that each mode carries, and that of the free path needn't be the product of the other two. These medians follow whichever modes still carry the heat, so more scattering can raise them.", "Branches are counted from the lowest at each wavevector.", "The phonons' mesh has 630 wavevectors, and a listed mode's share of the heat is that of all its equivalent wavevectors together. The modes nearest Γ also stand for the longer waves that the mesh misses, so their shares, and those of the lowest frequencies, depend on the mesh.", "Tunnelling between branches is in the conductivity, and is left out of the shares of the heat and of the medians. Tunnelling isn't calculated again for any figure in grains, with one isotope or without four-phonon scattering.", "The grains' walls are taken to scatter every phonon.", "The heat capacity and the diffusivity too are the vibrations' alone.", "The supercells' electrons are smeared by 0.2 eV, which weakens any anomaly that comes from the Fermi surface.", "Wavevectors q are in the reciprocal axes of the conventional cell."], "values": {"conductivity_W_per_m_K": 3.2, "conductivity_by_axis_W_per_m_K": {"a": 3.9, "b": 3.0, "c": 2.7}, "isotopically_pure_conductivity_W_per_m_K": 3.3, "conductivity_in_100_nm_grains_W_per_m_K": 2.8, "lattice_thermal_diffusivity_mm2_per_s": 0.7, "isochoric_heat_capacity_MJ_per_m3_K": 4.62, "heat_carriers": {"median_free_path_nm": 8.9, "median_speed_km_per_s": 3.2, "median_lifetime_ps": 2.6, "percent_of_heat_capacity_that_carries_half_the_heat": 0.83}, "frequency_below_which_heat_is_carried_cm-1": {"50%": 83, "90%": 202}, "percent_of_heat_by_frequency_cm-1": {"0 to 50": 20, "50 to 100": 40, "100 to 150": 18, "150 to 200": 11, "200 to 250": 5, "250 to 300": 3, "over 300": 2}, "percent_of_heat_by_branch": {"1": 22, "2": 26, "3": 21, "4": 4, "5": 5, "6": 4, "7 to 42": 19}, "modes_that_carry_the_most_heat": [{"branch": 3, "at": "q = (1/7, 0, 0)", "equivalent_wavevectors": 2, "frequency_cm-1": 61, "speed_km_per_s": 7.6, "lifetime_ps": 11, "percent_of_heat": 4.5}, {"branch": 3, "at": "q = (1/7, 1/9, 0)", "equivalent_wavevectors": 4, "frequency_cm-1": 79, "speed_km_per_s": 6.7, "lifetime_ps": 5.1, "percent_of_heat": 2.9}, {"branch": 3, "at": "q = (0, 1/9, 0)", "equivalent_wavevectors": 2, "frequency_cm-1": 53, "speed_km_per_s": 6.7, "lifetime_ps": 6.7, "percent_of_heat": 2.1}, {"branch": 2, "at": "q = (1/7, 0, 0)", "equivalent_wavevectors": 2, "frequency_cm-1": 31, "speed_km_per_s": 4.1, "lifetime_ps": 17, "percent_of_heat": 2.0}, {"branch": 3, "at": "q = (1/7, 0, −1/5)", "equivalent_wavevectors": 2, "frequency_cm-1": 72, "speed_km_per_s": 6.3, "lifetime_ps": 6.6, "percent_of_heat": 2.0}, {"branch": 2, "at": "q = (0, 1/9, 0)", "equivalent_wavevectors": 2, "frequency_cm-1": 32, "speed_km_per_s": 4.0, "lifetime_ps": 17, "percent_of_heat": 1.9}, {"branch": 2, "at": "q = (0, 0, 1/5)", "equivalent_wavevectors": 2, "frequency_cm-1": 31, "speed_km_per_s": 3.7, "lifetime_ps": 17, "percent_of_heat": 1.9}, {"branch": 1, "at": "q = (0, 1/9, 1/5)", "equivalent_wavevectors": 4, "frequency_cm-1": 42, "speed_km_per_s": 3.8, "lifetime_ps": 9.1, "percent_of_heat": 1.7}], "heat_capacity_weighted_anharmonic_linewidth_percent_of_frequency": 3.8, "cubic_forces_at_classical_thermal_displacements_percent_of_harmonic": 24, "four_phonon_percent_of_heat_carrying_phonons_scattering": 11, "tunnelling_percent_of_conductivity": 14}, "structure": {"cell": {"a": 6.302, "b": 4.856, "c": 7.795, "beta": 101.69}, "sites": [["Ni", "8f", 0.0455, 0.2479, 0.4959], ["Ni", "8f", 0.207, 0.4287, 0.7914], ["B", "4e", 0, 0.9191, 0.25], ["B", "8f", 0.2353, 0.0759, 0.9399]], "relaxed_in": "r²SCAN", "starting_structure": "a measured one from the Crystallography Open Database"}, "ground_state": {"method": "r²SCAN", "program": "dft", "energy_above_hull_meV_per_atom": 0, "magnetic_order": "none"}, "notes_on_the_results": {"notes": ["The conductivity would be 12% higher without four-phonon scattering, and unchanged in the relaxation-time approximation.", "Our own correction for the longest sound waves, which phono3py's mesh samples poorly, gives 12% of the conductivity.", "A separate calculation of its harmonic spectrum, by frozen waves, found no imaginary mode at its own wavevectors."]}, "run_times": {"this_property": ["Drawing of randomly displaced supercells: 2 s on 4 vCPUs (AMD EPYC).", "r²SCAN single point, 104 runs: from 36 s (42 atoms, 48 k-points) to 5.2 min (70 atoms, 80 k-points) on 16 vCPUs, summing to 3.0 h.", "phono3py and FourPhonon, phonon Boltzmann transport with three-phonon scattering and randomly sampled four-phonon processes, after a fit of force constants to given forces (14 atoms, 630 three-phonon q-points): 9.0 min on 16 vCPUs (Intel Xeon).", "Together these used 50 vCPU-hours."]}}